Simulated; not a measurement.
{"formula": "Ce2Pt2Cd", "space_group": "P4/mbm", "property": "a calculation that gave no result", "of": {"calculation": "a slab", "settings": {"faces": 3, "most_electrons": 2100, "hybrid_electrons": 1200, "states": true, "thickness": 12, "hybrid": false}, "face": "(1 1 0)", "cut": "1 of 2"}, "method": {"name": "a slab, for the crystal as relaxed in r²SCAN", "program": "dft"}, "notes": ["The remaining notes are on the crystal's structure and ground state.", "r²SCAN leaves the 4f electron of trivalent Ce at the Fermi level, which can make an insulator a metal. A partly filled 4f shell has several states in r²SCAN, and a calculation can end in one that is up to 0.1 eV per atom above the lowest.", "r²SCAN can give a metal moments that are too large, or that the real one lacks, and can choose the wrong order."], "caution": "Some of these results are doubtful; see the notes after them.", "structure": {"cell": {"a": 7.837, "c": 3.839}, "sites": [["Ce", "4g", 0.1709, 0.6709, 0], ["Pt", "4h", 0.3678, 0.8678, 0.5], ["Cd", "2b", 0, 0, 0.5]], "relaxed_in": "r²SCAN", "starting_structure": "a calculated one from the Materials Project"}, "ground_state": {"method": "r²SCAN", "program": "dft", "energy_above_hull_meV_per_atom": 0, "magnetic_order": "antiferromagnetic", "kind_of_order_is_decided_in_this_method": false}, "notes_on_the_results": {"notes": ["Those differ slightly, which adds to the error of any difference between the runs, and can by itself fail a check.", "The slab of (1 1 0) gave no values. A run needed more time or memory than it was given.", "The remaining notes are on the crystal's structure and ground state.", "The magnetic order is undecided, since the lowest states are too close to rank with confidence.", "In its magnetic order, a distortion shifts atoms by up to 0.01 Å, which is averaged out in the structure that is given."]}, "run_times": {"this_calculation": ["The learned potential PET-OMat, first guess at the structure, which DFT may not use (20 atoms): 10 s on 4 vCPUs (Intel Xeon).", "The learned potential PET-OMat, screening and relaxations of candidate slabs, 4 runs (at most 96 atoms): from 46 s (1 face) to 4.4 min (9 faces) on 16 vCPUs, summing to 7.1 min.", "r²SCAN relaxation in a fixed cell, with its SCF unconverged, 7 runs (40 atoms, spin-polarised, cell with vacuum): from 54 min (25 k-points) to 82 min (20 k-points) on 16 vCPUs, summing to 7.3 h.", "r²SCAN relaxation in a fixed cell (40 atoms, 20 k-points, spin-polarised, cell with vacuum, 5 steps): 3.0 h on 32 vCPUs (AMD EPYC).", "r²SCAN single point, with its SCF unconverged (40 atoms, 35 k-points, spin-polarised, cell with vacuum): 1.7 h on 16 vCPUs (AMD EPYC).", "r²SCAN single point (40 atoms, 35 k-points, spin-polarised, cell with vacuum): 4.7 h on 32 vCPUs (Intel Xeon).", "r²SCAN single point, 2 runs (spin-polarised): 6.2 min (20 atoms, 420 k-points) and 35 min (40 atoms, 35 k-points, cell with vacuum) on 16 vCPUs (AMD EPYC).", "r²SCAN relaxation in a fixed cell (40 atoms, 20 k-points, spin-polarised, cell with vacuum, 11 steps): 30 min on 16 vCPUs (AMD EPYC).", "r²SCAN relaxation in a fixed cell, unfinished, 2 runs (40 atoms, 25 k-points, spin-polarised, cell with vacuum): 5.0 h each on 32 vCPUs (AMD EPYC).", "r²SCAN relaxation in a fixed cell, out of memory, 2 runs (40 atoms, 20 k-points, spin-polarised, cell with vacuum): 2 s each on 32 vCPUs (AMD EPYC).", "Together these used 731 vCPU-hours."]}}